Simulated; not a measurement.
{"formula": "NiS2", "space_group": "Pa-3", "property": "the band gap in LAK, TASK, mTASK or HLE17, semilocal stand-ins for a hybrid", "method": {"name": "a meta-GGA made for gaps, starting from the crystal as relaxed in r²SCAN", "program": "VASP 6.6.1", "settings": {"functional": "LAK"}, "run_in": "LAK", "in_general": "Each meta-GGA is self-consistent on the ground state's structure and magnetic order, without spin–orbit coupling. In our tests against measured gaps, mean errors for s–p semiconductors and wide-gap insulators were: TASK +0.1 and −0.5 eV, mTASK +0.4 and +0.5, LAK −0.2 and −2.4, HLE17 −0.3 and −1.7, and r²SCAN −0.6 and −2.5. All were low for oxides with empty d shells, and TASK averaged −0.7 in oxides and fluorides. VASP gives the levels, and our own scripts find the band edges. Any check in GPAW calls Libxc through a wrapper of our own for LAK and HLE17, and makes some of its PAW files afresh."}, "values": {"band_gap_in_LAK_in_eV": 1.15, "excess_of_the_least_direct_gap_over_the_band_gap_in_LAK_in_eV": 0.25}, "structure": {"cell": {"a": 5.695}, "sites": [["Ni", "4a", 0, 0, 0], ["S", "8c", 0.3953, 0.3953, 0.3953]], "relaxed_in": "r²SCAN", "starting_structure": "a measured one from the Crystallography Open Database"}, "notes_on_the_results": {"notes": ["Band gap in LAK, by VASP, on the structure and in the magnetic order that r²SCAN gave: 1.15 eV, indirect. The least direct gap is 1.40 eV. That is in the zone of the magnetic cell, which is twice as large as the crystal's primitive cell and folds its bands.", "Band gap in r²SCAN itself, by our DFT code in the ground state: 0.55 eV, indirect.", "Moments within atomic spheres in LAK: Ni 1.44 μB (r²SCAN has 1.30)."]}, "run_times": {"this_calculation": ["VASP, LAK ground state and band-edge search, including its r²SCAN start (24 atoms, 4×4×4 k-mesh, spin-polarised): 64 min on 16 vCPUs (AMD EPYC)."]}}